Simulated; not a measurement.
{"formula": "InAlAs2", "space_group": "R3m", "property": "point defect", "of": {"defect": "As on In's site"}, "method": {"name": "DD-RSH-CAM supercell at one k-point, with the atoms held where r²SCAN+rVV10 left them after a search in PBEsol, and corrected for its size", "program": "VASP 6.6.1, with our DFT code for the band gap and the permittivities, and pydefect 0.10.1 for the correction", "known_error": "This sort of defect wasn't checked systematically, but donors' levels deeper than 0.1 eV were 0.4 eV from measured ones on average, and anion vacancies' 0.2 eV."}, "notes": ["Charges from +2 to −4 were calculated, in a supercell of 48 atoms whose images lie 11.0 Å apart. There, at one mean-value k-point, away from Γ, VASP relaxed 28 defect structures with PBEsol, and then, with r²SCAN+rVV10, the best at each charge that the defect held. A relaxation stops, often at its first step in the second functional, once it is predicted to gain under 4 meV more in the first or 8 meV in the second, and that gain is counted. One that runs out of steps may have up to 50 meV left. The size correction (after Kumagai and Oba) uses a static permittivity of 12.2.", "VASP then ran DD-RSH-CAM on four of the defect's structures and on the perfect cell, with the atoms held. Those are the states that were stable in r²SCAN or might become so, and the hybrid hasn't tested any other charge. The valence-band top is the perfect cell's highest level, moved by r²SCAN's step from its k-point to the true top, and the gap of 1.5 eV is DD-RSH-CAM's by our DFT code. DD-RSH-CAM's share of exact exchange falls from 100% at short range to 10% at long range, which is the inverse of the crystal's electronic permittivity, and is half way between at 0.4 Å.", "Only the nearest neighbours are listed, so longer bonds may be left out."], "caution": "The crystal's structure or ground state is in some doubt; see the notes after the results.", "structure": {"cell": {"a": 4.149, "c": 20.368}, "sites": [["In", "3a", 0, 0, 0], ["Al", "3a", 0, 0, 0.4989], ["As", "3a", 0, 0, 0.1293], ["As", "3a", 0, 0, 0.6186]], "relaxed_in": "r²SCAN+rVV10", "starting_structure": "a guess, made by putting other elements into another crystal's structure, and relaxing or resizing it with learned potentials"}, "values": {"host_band_gap_eV": 1.53, "stable_charges": [2, 1, 0], "transition_levels": [{"charges": "+2/+1", "above_valence_band_eV": 0.46, "below_conduction_band_eV": 1.06}, {"charges": "+1/0", "above_valence_band_eV": 0.84, "below_conduction_band_eV": 0.69}]}, "ground_state": {"method": "r²SCAN+rVV10", "program": "our DFT code", "energy_above_hull_meV_per_atom": 25, "magnetic_order": "none"}, "notes_on_the_results": {"notes": ["As the Fermi level rises through the gap, the defect's charge goes from +2 to +1, then 0. (+2/+1) lies 0.46 eV above the valence-band top and 1.06 eV below the conduction-band bottom. (+1/0) lies 0.84 eV above the valence-band top and 0.69 eV below the conduction-band bottom. No negative state was found to be stable in the gap (though the crossing (0/−1) lies only 0.40 eV inside the conduction band).", "Counting from the valence-band top, the study from r²SCAN+rVV10's energies, in HSE06's gap of 1.4 eV, has (+2/+1) at 0.27 eV; (+1/0) at 0.69 eV. That puts (+2/+1) 1.11 eV and (+1/0) 0.70 eV below HSE06's conduction-band bottom.", "At a charge of +2, it has 4 As at 2.45 to 2.52 Å, where In had 4 As at 2.59 to 2.63 Å. At a charge of +1, with one unpaired electron and 37% of the atoms' spin on one As, it has 4 As at 2.47 to 2.70 Å, where In had 4 As at 2.59 to 2.63 Å. At a charge of 0, it has 4 As at 2.51 to 2.87 Å, where In had 4 As at 2.59 to 2.63 Å.", "The remaining notes are on the crystal's structure and ground state.", "The crystal lies 25 meV per atom above another structure of this formula, one from Alexandria in space group I-42d.", "At its size, the gap in r²SCAN+rVV10 is typically 20 to 40% too narrow, by our tests, and can be under half the real one."]}, "run_times": {"this_property": ["Our DFT code, r²SCAN DFPT permittivity and Born charges with their ground state (4 atoms, 256 k-points, 1,372-point k-mesh for the density and further k-points of its own for the field's response): 79 s on 4 vCPUs (AMD EPYC).", "Our DFT code, RPA@r²SCAN dielectric matrix at one q-point with its ground state (4 atoms, 4 k-points, 908 empty bands, 150 eV screening cutoff): 7 s on 16 vCPUs (AMD EPYC).", "Our DFT code, DD-RSH-CAM single point (4 atoms, 196 k-points): 33 s on 16 vCPUs (AMD EPYC).", "Our DFT code, DD-RSH-CAM's screened stand-in single point with band energies (4 atoms, 196 k-points, bands at 1 k-point): 30 s on 16 vCPUs (AMD EPYC).", "Our DFT code, r²SCAN single point, 2 runs (4 atoms): 5 s (108 k-points) and 5 s (392 k-points) on 4 vCPUs (AMD EPYC).", "Our DFT code, r²SCAN single point with band energies, 3 runs (4 atoms): from 5 s (108 k-points, bands at 68 k-points) to 6 s (196 k-points, bands at 4 k-points) on 4 vCPUs (AMD EPYC), summing to 17 s.", "Our DFT code, HSE06 single point with band energies (4 atoms, 196 k-points, bands at 1 k-point): 26 s on 16 vCPUs (AMD EPYC).", "Our DFT code, r²SCAN DFPT Γ-point phonons, permittivity and Born charges with their ground state (4 atoms, 256 k-points, 1,372-point k-mesh for the density and further k-points of its own for the field's response): 38 s on 16 vCPUs (AMD EPYC).", "pydefect, finite-size charge corrections, 32 runs: 2 to 3 s each on 4 vCPUs (Intel Xeon), summing to 67 s.", "Its runs, timed or not, include those on the perfect crystal, and the semilocal search for the defect's structures."]}}